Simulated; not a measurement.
{"formula": "BaFePu2N4", "space_group": "Cmcm", "property": "Bader charges", "method": {"name": "r²SCAN, with Bader's analysis of the density", "program": "our DFT code", "known_error": "In our tests on over 100 crystals, our DFT code's and VASP's mean charges of an element differed by 0.01 e in the median, and by about 0.3 e at most, in perchlorates, where our DFT code's match a calculation with all the electrons."}, "notes": ["A Bader charge is not an oxidation state: in a salt it's usually smaller, and in an alloy it also counts how the atoms share the space.", "Our own script averages the atoms' charges, and gives any maximum of the density on a bond between two like atoms of a non-metal or metalloid to those atoms.", "Electrons between the atoms, as in an electride, count as an atom's unless the density has a maximum there.", "The values leave out spin–orbit coupling.", "The remaining notes are on the crystal's structure and ground state.", "A partly filled 5f shell has several states in r²SCAN, and a calculation can end in one that is up to 0.1 eV per atom above the lowest, with another gap and another ranking of the magnetic orders. In our tests, r²SCAN's volumes for metals with moments on plutonium ran from 6% too small to 10% too large.", "The ground state's moments on plutonium are the spins alone, without the orbital moments that spin–orbit coupling brings. The real moments on plutonium, and their order, may be quite different, and in many such metals they vanish.", "DFT can miss strong correlation in the 5f bands of plutonium, so the real states at the Fermi level may be quite different.", "r²SCAN can give a metal moments that are too large, or that the real one lacks, and can choose the wrong order."], "caution": "The crystal's structure or ground state is in some doubt; see the notes after the results.", "values": {"mean_charges_e": {"Ba": 1.37, "Fe": 1.13, "Pu": 1.95, "N": -1.6}, "mean_basin_volumes_Å3": {"Ba": 23.6, "Fe": 10.0, "Pu": 17.3, "N": 14.1}}, "structure": {"cell": {"a": 3.525, "b": 12.046, "c": 11.746}, "sites": [["Ba", "4c", 0, 0.0944, 0.25], ["Fe", "4c", 0, 0.827, 0.25], ["Pu", "8f", 0, 0.3676, 0.0522], ["N", "4a", 0, 0, 0], ["N", "4c", 0, 0.4107, 0.25], ["N", "8f", 0, 0.2529, 0.6067]], "relaxed_in": "r²SCAN", "starting_structure": "a calculated one from the Alexandria database"}, "ground_state": {"method": "r²SCAN", "program": "our DFT code", "energy_above_hull_meV_per_atom": 0, "magnetic_order": "ferrimagnetic"}, "notes_on_the_results": {"notes": ["The remaining notes are on the crystal's structure and ground state.", "Without a U, r²SCAN may turn an insulating nitride with moments into a metal: in our tests HSE06 opened a gap of over 0.3 eV in 12 of 40 such metals."]}, "run_times": {"this_property": ["Our DFT code, r²SCAN single point with Bader charges (16 atoms, 432 k-points, spin-polarised): 69 s on 16 vCPUs (AMD EPYC)."]}}